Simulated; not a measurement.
{"formula": "TlAcGeS4", "space_group": "P2_1/m", "property": "Bader charges", "method": {"name": "r²SCAN+rVV10, with Bader's analysis of the density", "program": "our DFT code", "known_error": "In our tests on over 100 crystals, our DFT code's and VASP's mean charges of an element differed by 0.01 e in the median, and by about 0.3 e at most, in perchlorates, where our DFT code's match a calculation with all the electrons."}, "notes": ["Sites are numbered by element in the order of the structure's list, and are given only where an element's atoms differ by 0.05 e or more.", "A Bader charge is not an oxidation state: in a salt it's usually smaller, and in an alloy it also counts how the atoms share the space.", "Our own script averages the atoms' charges, and gives any maximum of the density on a bond between two like atoms of a non-metal or metalloid to those atoms.", "The values leave out spin–orbit coupling.", "The remaining notes are on the crystal's structure and ground state.", "The gap in r²SCAN+rVV10 is typically 20 to 30% too narrow, by our tests."], "structure": {"cell": {"a": 6.828, "b": 6.67, "c": 8.609, "beta": 107.24}, "sites": [["Tl", "2e", 0.2291, 0.25, 0.4321], ["Ac", "2e", 0.2598, 0.25, 0.942], ["Ge", "2e", 0.7079, 0.25, 0.8], ["S", "2e", 0.8868, 0.25, 0.0649], ["S", "2e", 0.9036, 0.25, 0.6403], ["S", "4f", 0.5032, 0.0083, 0.2383]], "relaxed_in": "r²SCAN+rVV10", "starting_structure": "a calculated one from the Alexandria database"}, "values": {"mean_charges_e": {"Tl": 0.69, "Ac": 2.11, "Ge": 1.38, "S": -1.04}, "charges_of_unlike_sites_e": {"S1": -1.1, "S2": -1.0, "S3": -1.03}, "mean_basin_volumes_Å3": {"Tl": 30.4, "Ac": 24.3, "Ge": 12.2, "S": 30.1}}, "ground_state": {"method": "r²SCAN+rVV10", "program": "our DFT code", "energy_above_hull_meV_per_atom": 0, "magnetic_order": "none"}, "run_times": {"this_property": ["Our DFT code, r²SCAN+rVV10 single point with Bader charges (14 atoms, 96 k-points): 13 s on 16 vCPUs (Intel Xeon)."]}}